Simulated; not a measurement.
{"material": "amorphous Al₇₀Hf₁₆Si₁₄ oxide", "family": "amorphous high-κ oxides", "design": {"base": "Al", "second": "Si", "second_percent": 14, "third": "Hf", "third_percent": 16, "fourth": null, "fourth_percent": 0, "nitrogen": 0}, "nominal_atomic_percent": {"Al": 26.42, "Hf": 6.04, "O": 62.26, "Si": 5.28}, "method": "One cell of this glass, which learned potentials quenched from the melt and DFT then relaxed. One cell's values scatter about the glass's. Springs kept the hot anions from pairing. So fast a quench leaves more disorder than a real glass has, and the composition may really crystallise or unmix. VASP then calculated the cells in r²SCAN+rVV10 at one k-point, without spin. A cell counts as relaxed if no force is over 0.15 eV/Å. A learned potential proposes how the ions follow a strain or a field, and directions in which it slides are pinned. That can leave one cell's modulus a fifth too high. The moduli are Voigt's averages, an upper bound. Neighbours are counted within 1.32 times the cation's usual distance to its three nearest anions, and their means are over the cations. The mean bond length averages each kind of bond's median. The formation energy is from the elements' crystals and molecules, whose runs had their own cutoff and k-meshes, with no correction. The electrons' responses are plain r²SCAN's. The spectrum is of independent electrons on a finer mesh, with the empty bands raised by HSE06's shift. Tauc's line is fitted where α is 30,000 to 200,000 per cm, and no gap is given where it ends well below the cells' lowest transitions. The index is at 633 nm, from ε∞ in a finite field, with that spectrum's dispersion.", "check_against_measurements": {"summary": "Against measurements on dense films and bulk glasses of oxides and oxynitrides, this method's mean error, and its root-mean-square error in a change, were: density 1% low and 5% (45 cases); Young's modulus 18% low and 21% (29 cases); index 1% high and 3% (34 cases); dielectric constant κ 3% low and 37% (76 cases); Tauc gap 13% low and 23% (31 cases, and 1 with no value). Over amorphous materials of all sorts, they were 1% high and 2% for 50 bond lengths, and 1% high and 13% for 53 coordination numbers. No formation energy or thermal conductivity was compared.", "properties": {"density": {"bar": "met", "least_change_taken_as_resolved": "12%"}, "Young's modulus": {"bar": "missed, with an error in a change of 21% (23% among films), against a bar of 11% and 64% for predicting no change", "least_change_taken_as_resolved": "26%"}, "refractive index": {"bar": "missed, with an error in a change of 4.1% among films, against a bar of 3.5% and 19% for predicting no change", "least_change_taken_as_resolved": "7%"}, "dielectric constant κ": {"bar": "missed, with an error in a change of 37% (45% among films), against a bar of 15% and 90% for predicting no change", "least_change_taken_as_resolved": "57%"}, "Tauc gap": {"bar": "missed, with an error in a change of 23%, against a bar of 9% and 39% for predicting no change", "least_change_taken_as_resolved": "26%"}, "mean bond length": {"bar": "missed, with an error in a change of 2.7% among films, against a bar of 2% and 22% for predicting no change", "least_change_taken_as_resolved": "4%"}, "mean coordination number": {"bar": "missed, with an error in a change of 13% (15% among films), against a bar of 10% and 69% for predicting no change", "least_change_taken_as_resolved": "17%"}}}, "atoms_in_the_cell": {"Al": 26, "Hf": 6, "O": 61, "Si": 5}, "density_g_per_cm3": 4.387, "youngs_modulus_gpa": 155.745, "mean_coordination": 4.919, "mean_bond_length_angstrom": 1.86, "formation_energy_ev_per_atom": -3.26, "static_dielectric_constant": 9.753, "refractive_index": 1.741, "tauc_gap_ev": 6.093, "bulk_modulus_gpa": 120.193, "shear_modulus_gpa": 60.647, "electronic_dielectric_constant": 2.98, "hse06_gap_between_levels_at_gamma_ev": 5.679, "failures": [], "structure_from_the_learned_potential": {"cubic_cell_side_angstrom": 10.301, "positions_angstrom": {"Al": [[2.982, 1.649, 3.155], [9.363, 6.68, 2.29], [6.012, 10.031, 6.168], [8.842, 7.054, 6.272], [3.549, 6.289, 10.249], [7.648, 9.035, 4.02], [4.93, 3.987, 3.681], [6.948, 4.046, 8.143], [1.73, 7.808, 3.718], [3.468, 3.816, 0.978], [0.541, 2.43, 1.096], [2.379, 4.128, 8.065], [1.056, 5.166, 0.084], [5.032, 0.924, 0.87], [1.38, 0.427, 9.065], [0.006, 9.372, 5.797], [9.907, 3.144, 8.778], [5.867, 6.981, 4.803], [6.225, 7.152, 8.457], [3.554, 2.233, 6.143], [8.331, 1.446, 5.997], [4.877, 4.678, 6.756], [4.655, 1.941, 8.772], [8.478, 8.282, 9.288], [7.2, 0.772, 8.853], [1.169, 8.266, 7.873]], "Hf": [[6.216, 6.611, 1.564], [0.193, 10.124, 2.396], [7.739, 1.603, 2.982], [4.095, 9.277, 8.722], [0.573, 2.467, 5.547], [7.617, 4.502, 4.712]], "O": [[6.632, 3.943, 6.41], [4.682, 0.886, 6.521], [6.591, 1.22, 1.499], [4.262, 3.726, 5.292], [0.76, 9.932, 0.38], [4.84, 6.443, 6.114], [6.512, 3.213, 3.546], [8.739, 2.801, 4.806], [10.226, 7.815, 9.278], [2.896, 8.127, 7.139], [6.555, 2.491, 8.817], [3.094, 0.784, 8.662], [5.051, 8.071, 2.352], [4.592, 7.383, 9.45], [2.84, 7.018, 4.728], [0.73, 4.536, 8.744], [5.657, 8.716, 7.539], [9.325, 3.233, 0.296], [9.378, 2.476, 7.239], [4.206, 0.397, 2.738], [5.798, 5.394, 8.255], [0.53, 6.535, 3.472], [7.38, 6.399, 5.426], [2.461, 8.603, 2.335], [6.034, 8.72, 4.807], [2.874, 5.461, 7.029], [1.9, 2.802, 6.969], [1.587, 3.895, 1.2], [2.147, 8.685, 9.341], [7.093, 7.419, 10.151], [1.015, 3.953, 4.278], [4.119, 3.281, 7.735], [9.569, 5.376, 5.667], [7.747, 7.392, 2.741], [8.409, 4.596, 8.897], [4.078, 9.693, 0.561], [2.999, 4.727, 9.66], [5.733, 5.617, 3.637], [8.74, 8.602, 5.315], [8.535, 9.923, 2.807], [4.406, 5.457, 1.247], [4.242, 2.393, 0.203], [0.864, 9.241, 4.191], [7.361, 0.508, 7.12], [10.243, 8.107, 1.598], [7.197, 4.892, 1.058], [0.739, 1.967, 9.592], [0.285, 7.651, 6.513], [7.174, 0.597, 4.708], [9.682, 5.717, 0.72], [0.718, 9.957, 7.528], [1.674, 1.324, 2.077], [3.772, 3.177, 2.659], [7.975, 7.385, 7.819], [2.433, 1.641, 4.818], [9.878, 0.728, 5.375], [5.521, 0.419, 9.345], [9.637, 1.73, 2.258], [9.026, 5.036, 3.204], [1.851, 6.75, 0.425], [8.318, 9.973, 9.529]], "Si": [[8.521, 4.637, 0.237], [0.953, 8.253, 0.228], [3.241, 6.825, 6.249], [0.017, 5.175, 4.238], [3.938, 9.192, 2.092]]}}, "structure_relaxed_by_dft": {"cubic_cell_side_angstrom": 10.302, "positions_angstrom": {"Al": [[2.979, 1.648, 3.16], [9.356, 6.685, 2.288], [6.02, 10.04, 6.163], [8.843, 7.052, 6.272], [3.556, 6.29, 10.257], [7.648, 9.028, 4.019], [4.921, 3.982, 3.681], [6.95, 4.048, 8.146], [1.727, 7.81, 3.708], [3.468, 3.814, 0.979], [0.541, 2.431, 1.096], [2.381, 4.131, 8.071], [1.052, 5.175, 0.088], [5.04, 0.92, 0.863], [1.382, 0.434, 9.061], [0.01, 9.372, 5.798], [9.907, 3.15, 8.778], [5.865, 6.985, 4.797], [6.229, 7.156, 8.447], [3.547, 2.227, 6.151], [8.33, 1.453, 6.002], [4.881, 4.674, 6.755], [4.653, 1.943, 8.774], [8.485, 8.277, 9.291], [7.203, 0.775, 8.863], [1.173, 8.261, 7.878]], "Hf": [[6.213, 6.62, 1.544], [0.196, 10.13, 2.395], [7.744, 1.596, 2.99], [4.096, 9.281, 8.719], [0.567, 2.466, 5.547], [7.598, 4.509, 4.701]], "O": [[6.638, 3.943, 6.412], [4.679, 0.883, 6.524], [6.594, 1.212, 1.502], [4.265, 3.718, 5.295], [0.765, 9.941, 0.377], [4.839, 6.434, 6.106], [6.501, 3.202, 3.549], [8.739, 2.803, 4.799], [10.236, 7.816, 9.279], [2.905, 8.124, 7.146], [6.559, 2.494, 8.822], [3.096, 0.791, 8.668], [5.042, 8.061, 2.369], [4.61, 7.388, 9.474], [2.845, 7.033, 4.72], [0.734, 4.539, 8.751], [5.662, 8.71, 7.538], [9.332, 3.242, 0.297], [9.389, 2.484, 7.234], [4.198, 0.396, 2.741], [5.8, 5.396, 8.253], [0.52, 6.544, 3.476], [7.38, 6.405, 5.42], [2.45, 8.606, 2.32], [6.035, 8.722, 4.809], [2.865, 5.463, 7.027], [1.898, 2.809, 6.973], [1.589, 3.896, 1.197], [2.158, 8.692, 9.346], [7.108, 7.416, 10.15], [1.016, 3.957, 4.279], [4.118, 3.283, 7.737], [9.567, 5.381, 5.67], [7.739, 7.391, 2.737], [8.415, 4.596, 8.894], [4.092, 9.687, 0.563], [3.005, 4.731, 9.662], [5.741, 5.604, 3.644], [8.747, 8.6, 5.315], [8.541, 9.926, 2.819], [4.408, 5.451, 1.255], [4.242, 2.392, 0.206], [0.869, 9.246, 4.189], [7.362, 0.518, 7.129], [10.246, 8.109, 1.601], [7.188, 4.892, 1.057], [0.739, 1.972, 9.594], [0.289, 7.65, 6.516], [7.171, 0.594, 4.72], [9.681, 5.722, 0.724], [0.726, 9.957, 7.526], [1.673, 1.325, 2.079], [3.762, 3.175, 2.661], [7.984, 7.383, 7.821], [2.428, 1.638, 4.823], [9.875, 0.726, 5.376], [5.522, 0.423, 9.346], [9.638, 1.735, 2.252], [9.021, 5.037, 3.203], [1.855, 6.753, 0.425], [8.318, 9.969, 9.536]], "Si": [[8.518, 4.642, 0.238], [0.963, 8.259, 0.236], [3.242, 6.824, 6.244], [0.013, 5.179, 4.238], [3.937, 9.19, 2.095]]}}, "run_times": ["melt and quench on the learned potential PET-MAD-S 1.6 (with VASP's single points, to correct its pressure), 6 runs (98 to 101 atoms): 5,520 to 10,373 s each on 4 vCPUs (AMD EPYC).", "r²SCAN+rVV10 relaxation in VASP, 6 runs (98 to 101 atoms): 230 to 352 s each on 16 vCPUs (AMD EPYC, Intel Xeon).", "r²SCAN response to a field in VASP, 4 runs (98 to 101 atoms): 689 to 1,121 s each on 16 vCPUs (AMD EPYC, Intel Xeon).", "r²SCAN+rVV10 force constants in VASP, 4 runs (98 to 101 atoms): 440 to 737 s each on 16 vCPUs (AMD EPYC, Intel Xeon).", "r²SCAN+rVV10 elastic constants in VASP, 6 runs (98 to 101 atoms): 675 to 947 s each on 16 vCPUs (AMD EPYC, Intel Xeon).", "HSE06 levels in VASP, 4 runs (98 to 101 atoms): 120 to 183 s each on 16 vCPUs (AMD EPYC, Intel Xeon).", "r²SCAN optical spectrum in VASP, 4 runs (98 to 101 atoms): 314 to 621 s each on 16 vCPUs (AMD EPYC, Intel Xeon)."]}